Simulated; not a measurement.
{"formula": "CsInNbCl6", "space_group": "C2/c", "property": "Bader charges", "method": {"name": "r²SCAN+rVV10, with Bader's analysis of the density", "program": "our DFT code", "known_error": "In our tests on over 100 crystals, our DFT code's and VASP's mean charges of an element differed by 0.01 e in the median, and by about 0.3 e at most, in perchlorates, where our DFT code's match a calculation with all the electrons."}, "notes": ["A Bader charge is not an oxidation state: in a salt it's usually smaller, and in an alloy it also counts how the atoms share the space.", "Our own script averages the atoms' charges, and gives any maximum of the density on a bond between two like atoms of a non-metal or metalloid to those atoms.", "The remaining notes are on the crystal's structure and ground state.", "Without a U, the gap in r²SCAN+rVV10 of a compound with moments on an open d shell can be several times too narrow.", "r²SCAN+rVV10 can choose the wrong magnetic order, or give one to a crystal that really has none."], "caution": "The crystal's structure or ground state is in some doubt; see the notes after the results.", "values": {"mean_charges_e": {"Cs": 0.88, "In": 0.8, "Nb": 2.19, "Cl": -0.65}, "mean_basin_volumes_Å3": {"Cs": 39.6, "In": 32.6, "Nb": 12.2, "Cl": 32.1}}, "structure": {"cell": {"a": 8.4, "b": 10.642, "c": 12.867, "beta": 95.97}, "sites": [["Cs", "4a", 0, 0, 0], ["In", "4e", 0, 0.2708, 0.25], ["Nb", "4e", 0, 0.6561, 0.25], ["Cl", "8f", 0.1486, 0.4882, 0.3464], ["Cl", "8f", 0.1717, 0.3358, 0.6133], ["Cl", "8f", 0.1814, 0.1924, 0.8435]], "relaxed_in": "r²SCAN+rVV10", "starting_structure": "a calculated one from the Alexandria database"}, "ground_state": {"method": "r²SCAN+rVV10", "program": "our DFT code", "energy_above_hull_meV_per_atom": 119, "magnetic_order": "ferromagnetic", "kind_of_order_is_decided_in_this_method": false}, "notes_on_the_results": {"notes": ["The basins leave out 3% of the cell, where the density is under 0.001 electrons per bohr³.", "The remaining notes are on the crystal's structure and ground state.", "The crystal's relaxation moved far from the starting structure.", "The crystal's relaxation began in space group P-31c with 18 atoms in the primitive cell, and didn't keep that symmetry.", "The magnetic order is undecided, since the lowest states are too close to rank with confidence."]}, "run_times": {"this_property": ["Our DFT code, r²SCAN+rVV10 single point with Bader charges (18 atoms, 72 k-points, spin-polarised): 40 s on 16 vCPUs (Intel Xeon)."]}}